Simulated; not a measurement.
{"formula": "CaSO4", "space_group": "P6_422", "property": "quasiparticle band gap", "method": {"name": "G₀W₀ from r²SCAN, without phonons or spin–orbit coupling", "program": "dft", "known_error": "In our tests on 11 crystals to which it gave over 7 eV, G₀W₀ from r²SCAN missed the measured band gap by 0.45 eV on average and by up to 0.9, and was too wide in all five oxides and too narrow in three of four fluorides."}, "notes": ["Excitons absorb light below this gap: by some tens of meV in a covalent semiconductor, by up to several tenths of an eV in an oxide, and by 1 to 4 eV where molecular ions or separate groups, such as NO₂⁻ or VO₄³⁻, hold them.", "The DFT code gives the quasiparticle levels, and our own scripts extrapolate them in plane waves and k-points and interpolate them onto a denser mesh of k-points.", "The remaining notes are on the crystal's structure and ground state.", "A real form can lie above another if it is made at high pressure or temperature. DFT can also misrank two forms, as r²SCAN puts rutile above anatase, and hcp Co above bcc."], "values": {"band_gap_eV": 9.39, "gap_type": "direct", "valence_top_at": "Γ", "conduction_bottom_at": "Γ", "least_direct_gap_eV": 9.39, "numerical_error_eV": 0.1, "quasiparticle_weight_at_valence_top": 0.81, "quasiparticle_weight_at_conduction_bottom": 0.89, "gap_between_the_same_states_in_r²SCAN_eV": 6.54, "gap_between_the_same_states_with_bare_exchange_eV": 15.9}, "structure": {"cell": {"a": 6.987, "c": 6.28}, "sites": [["Ca", "3c", 0.5, 0, 0], ["S", "3d", 0.5, 0, 0.5], ["O", "12k", 0.1363, 0.4472, 0.6917]], "relaxed_in": "r²SCAN", "starting_structure": "a measured one from the Crystallography Open Database"}, "ground_state": {"method": "r²SCAN", "program": "dft", "energy_above_hull_meV_per_atom": 13, "band_gap_eV": 6.54, "magnetic_order": "none"}, "notes_on_the_results": {"notes": ["On 27 k-points, with the screening and the empty bands cut off at 100 eV, G₀W₀'s gap is an unconverged 8.72 eV. Extrapolating the mesh, from 12 and 27 points, changes that by 0.00 eV. Extrapolating the basis, by runs with harder PAW files and cutoffs of up to 260 eV on a coarser mesh, and by a remainder that is fitted to higher cutoffs in small cells, changes it by +0.67 eV. The numerical error is about ±0.10 eV, mostly from the basis.", "Leaving out phonons usually makes so wide a gap wider than the real one, but G₀W₀ itself can fall short here, and the two errors then partly cancel: against measured gaps with the phonons' narrowing removed, G₀W₀ from r²SCAN was 0.3 eV too narrow in MgO and 0.9 in LiF.", "The remaining notes are on the crystal's structure and ground state.", "The crystal's relaxation began in space group C222 with 18 atoms in the primitive cell, and ended within 0.03 Å of the higher symmetry of space group P6_422.", "The crystal lies 13 meV per atom above another structure of this formula, a measured one (COD 9017811) in space group Cmcm."]}, "run_times": {"this_property": ["G₀W₀@r²SCAN quasiparticle energies with their ground state, 5 runs (18 atoms): from 29 s (6 k-points, 663 bands, 100 eV screening cutoff) to 2.4 min (6 k-points, 1,338 bands, 165 eV screening cutoff) on 4 vCPUs (AMD EPYC), summing to 5.3 min.", "G₀W₀@r²SCAN quasiparticle energies with their ground state (18 atoms, 6 k-points, 2,587 bands, 260 eV screening cutoff): 3.0 min on 16 vCPUs (AMD EPYC).", "r²SCAN single point with band energies (18 atoms, 4×4×4 k-mesh, bands at 7 k-points): 12 s on 4 vCPUs (AMD EPYC).", "Together these used 69 vCPU-minutes."]}}